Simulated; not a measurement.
{"formula": "CsCrF3", "space_group": "I4/mcm", "property": "magnetic ground state among collinear orders", "method": {"name": "r²SCAN+U (U = 1 eV on Cr)", "program": "dft", "known_error": "On oxides and halides with a U in our tests, it told rightly whether a magnet has a net moment or is an antiferromagnet in 158 of 184, missed measured ordered moments by 0.3 μB on average, and gave an order to 10 of 11 that really have none. Its competing phases and elements may have used any of our builds. Put on one zero, their energies agreed within 0.13 meV per atom in nine of ten, but about one magnetic run in fifty ended in another state."}, "notes": ["The moments are spins alone, and a site's is that within a sphere whose radius is about 0.4 of its atom's shortest bond.", "In our tests on five chlorides and bromides, the gap in r²SCAN with a U was up to 1.5 eV too narrow. We have tested no fluoride, whose gap may be several eV too narrow."], "caution": "Some of these results are doubtful; see the notes after them.", "structure": {"cell": {"a": 6.456, "c": 8.098}, "sites": [["Cs", "4a", 0, 0, 0.25], ["Cr", "4d", 0, 0.5, 0], ["F", "4b", 0, 0.5, 0.25], ["F", "8h", 0.215, 0.715, 0]], "relaxed_in": "r²SCAN+U (U = 1 eV on Cr)", "starting_structure": "a calculated one from the Alexandria database"}, "values": {"magnetic_order": "antiferromagnetic", "kind_of_order_is_decided_in_this_method": true, "net_moment_μB_per_formula_unit": 0.0, "site_moments_μB": {"Cr": [3.07, -3.07]}, "list_of_orders": [{"order": "the ground state's order (spins opposed in all of the Cr–Cr pairs at 4.06 Å and none at 4.56 Å)", "energy_meV_per_magnetic_atom": -6.5}, {"order": "parallel spins", "energy_meV_per_magnetic_atom": 0}, {"order": "spins opposed in all of the Cr–Cr pairs at 4.06 Å and half at 4.56 Å", "energy_meV_per_magnetic_atom": 3.4}, {"order": "spins opposed in half of the Cr–Cr pairs at 4.06 Å and half at 4.56 Å", "energy_meV_per_magnetic_atom": 6.2}]}, "ground_state": {"method": "r²SCAN+U", "program": "dft", "energy_above_hull_meV_per_atom": 41}, "notes_on_the_results": {"notes": ["By their coarse meshes of k-points, the list's energies can be several meV off.", "The lowest calculated mixture of competing phases rests on the fitted energy of Cr, with which that metal's compounds are usually off by 0.1 eV for each of its atoms, and seldom by over 0.3. Alloys and other metal-rich compounds of Cr are left out in r²SCAN+U, and one of them might lower the mixture.", "Spins are opposed in all of the Cr–Cr pairs at 4.05 Å and in none at 4.57 Å. The spins form alternating (001) layers, 4.0 Å apart. The pairs that F bridges at over 140° are Cr–F–Cr at 4.05 Å (180°), all opposed.", "This is the lowest state found from seven collinear starts. The list's distances and energies, per Cr, are from rougher runs with fewer k-points, on the structure relaxed from parallel spins. With the two compared states relaxed and with the full k-points, this state lies 6.8 meV per Cr below parallel spins. The list leaves out further states, from +9.6 up.", "The electrons with a U may settle in several states, and this is the lowest that a search found in this cell."]}}